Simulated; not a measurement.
{"formula": "DyNi2B2C", "space_group": "I4/mmm", "property": "electron–phonon coupling and superconductivity", "method": {"name": "Harmonic phonons and their coupling to the electrons by linear response in r²SCAN, without spin–orbit coupling, and then the isotropic Eliashberg equations, with an assumed μ* of 0.13, the conventional value (arXiv:cond-mat/9604124), which we take at the phonons' root mean square energy", "program": "our DFT code", "known_error": "In our tests on 39 superconductors it gave 0.3 to 5.5 times the measured transition temperature, and typically 1.3 times, on 20 its λ was typically 1.5 times the value inferred from experiment, and a few metals that hardly superconduct, or don't, got transitions of up to 12 K, but no crystal in those tests has 4f moments."}, "notes": ["The mesh of phonons stands for a supercell 14 Å wide. The electrons' smearing of 0.4 eV, with which the phonons were calculated, can hide a weak charge-density wave. For the sums over the Fermi surface, the phonons and their coupling were interpolated onto a much denser mesh.", "In our test, V and two compounds of Ni got three to five times their measured transitions, and other crystals that are rich in V, Cr or Ni may too.", "Our own script gets the gap at 0 K, which is Δ and not 2Δ, from the isotropic transition by Mitrović's fit, the coherence length from that gap, and the penetration depth from λ and the plasma energy, as means over directions for a crystal without defects.", "The remaining notes are on the crystal's structure and ground state.", "Dy is calculated as trivalent, with its 4f electrons held in the core, so their moment and levels are left out. Its PAW file is pslibrary's, regenerated with an added f projector that was set by agreement with VASP."], "caution": "Some of these results are doubtful; see the notes after them.", "structure": {"cell": {"a": 3.52, "c": 10.36}, "sites": [["Dy", "2a", 0, 0, 0], ["Ni", "4d", 0, 0.5, 0.25], ["B", "4e", 0, 0, 0.356], ["C", "2b", 0, 0, 0.5]], "relaxed_in": "r²SCAN", "starting_structure": "a calculated one from the Materials Project"}, "values": {"electron_phonon_coupling_lambda": 0.71, "lambda_by_the_element_that_moves": {"Dy": 0.17, "Ni": 0.29, "B": 0.17, "C": 0.08}, "three_lowest_branches_share_of_lambda_percent": 35, "most_strongly_coupled_share_of_the_zone_that_gives_half_of_lambda_percent": 40, "superconducting_temperature_without_4f_moments_K": 6.8, "superconducting_temperature_at_other_mu_star_without_4f_moments_K": {"0.10": 9.2, "0.16": 4.8}, "superconducting_temperature_anisotropic_without_4f_moments_K": 12, "superconducting_temperature_by_mcmillans_formula_without_4f_moments_K": 7.8, "superconducting_temperature_by_allen_and_dynes_formula_without_4f_moments_K": 8.1, "superconducting_gap_without_4f_moments_meV": 1.1, "gap_spread_without_4f_moments_percent": 120, "london_penetration_depth_without_4f_moments_nm": 54, "coherence_length_without_4f_moments_nm": 46, "sommerfeld_coefficient_with_phonon_enhancement_mJ_per_K2_per_mol_of_formula_units": 14, "states_of_both_spins_at_fermi_level_per_eV_per_atom": 0.6, "plasma_energy_eV": 4.8, "root_mean_square_fermi_speed_1e6_m_per_s": 0.4, "coupling_weighted_logarithmic_mean_phonon_energy_meV": 24, "coupling_weighted_root_mean_square_phonon_energy_meV": 39, "lambda_times_mean_square_phonon_energy_meV2": 1100, "phonon_energy_below_which_half_of_lambda_lies_meV": 22, "highest_phonon_energy_meV": 160}, "measured": ["The measured resistivity is 41.6 μΩ cm, in the basal plane, at 295 K, on a single crystal (Bhatnagar et al., Physical Review B, 1997).", "The measured superconducting critical temperature is about 6 K (quoted by El Massalami et al., arXiv:cond-mat/0302526, 2003).", "A measured resistivity includes scattering by defects, and in a magnet by spins.", "Measured: superconducting temperature 6 K.", "Measured: superconducting temperature 6 K (approximate)."], "ground_state": {"method": "r²SCAN", "program": "our DFT code", "energy_above_hull_meV_per_atom": 0, "magnetic_order_without_4f_moments": "none"}, "notes_on_the_results": {"notes": ["The density of states is averaged over much less than 0.1 eV, and a mean over that range differs from it.", "The anisotropic transition temperature is from equations that let the gap vary over the Fermi surface, and follow the density of states away from the Fermi level. At a quarter of that temperature, the middle 90% of the states at the Fermi level have gaps of 0.75 to 2.51 meV, a spread of 118% of their mean.", "With an eighth of the points on the mesh for the Fermi surface, λ comes out 1% higher, and the transition 0.3 K higher. The full mesh's density of states is within 3% of the converged one. The phonons' own mesh wasn't refined. At q = (0.5, 0, 0.5) in the reciprocal axes of the cell that is given, where a distortion would double the primitive cell, the phonons are merely interpolated, so an instability there could be missed.", "The Fermi level lies on a narrow peak, where the density of states is 39% above its mean over about 0.2 eV either way. The smeared phonons don't feel that peak, and scattering would wash it out, so λ may be too high. The 4f moments of Dy, which would break the pairs and could remove any transition, are left out."]}, "run_times": {"this_property": ["Our DFT code, r²SCAN single point, 2 runs (6 atoms): 6 s (147 k-points) and 13 s (1,600 k-points) on 4 vCPUs (Intel Xeon).", "Our DFT code, r²SCAN relaxation (6 atoms, 576 k-points, 4 steps): 12 s on 4 vCPUs (Intel Xeon).", "Our DFT code, r²SCAN DFPT electron–phonon coupling with its ground state, Boltzmann resistivity and Eliashberg equations (6 atoms, 256 k-points, 32-point q-mesh, 6,912-point fine k- and q-mesh): 20 min on 16 vCPUs (AMD EPYC).", "Together these used 5.5 vCPU-hours."]}}